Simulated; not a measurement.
{"formula": "RbAgZrSe2S", "space_group": "P2_1/m", "property": "electric field gradients and quadrupole couplings", "method": {"name": "r²SCAN+rVV10", "program": "dft", "known_error": "In our tests on 74 crystals, 83 quadrupole couplings of various elements lay typically 10% from the measured ones, and within 25% four times in five, though small ones can be far off."}, "notes": ["The gradients are for atoms at rest. Vzz is the tensor's principal value of largest size. A coupling is the size of eQVzz/h, for the isotope's tabulated quadrupole moment Q (Stone, IAEA, INDC(NDS)-0833, 2021). A site's number counts its element's sites in the structure's order.", "The remaining notes are on the crystal's structure and ground state.", "r²SCAN+rVV10 puts Cu's and Ag's filled d levels too high, so such a compound's gap is typically 0.6 to 1.1 eV too narrow, and can close."], "caution": "Some of these results are doubtful; see the notes after them.", "structure": {"cell": {"a": 8.442, "b": 3.93, "c": 9.914, "beta": 111.04}, "sites": [["Rb", "2e", 0.2439, 0.25, 0.2256], ["Ag", "2e", 0.4283, 0.25, 0.8937], ["Zr", "2e", 0.8174, 0.25, 0.3487], ["Se", "2e", 0.3931, 0.25, 0.6228], ["Se", "2e", 0.7696, 0.25, 0.069], ["S", "2e", 0.9693, 0.25, 0.6291]], "relaxed_in": "r²SCAN+rVV10", "starting_structure": "a calculated one from the Open Quantum Materials Database"}, "values": {"sites": {"Rb": {"Vzz_1e21_V_per_m2": 2.65, "asymmetry": 0.88, "Vzz_axis": "along b", "isotope": "87Rb", "quadrupole_coupling_size_MHz": 8.55, "highest_NQR_line_MHz": 4.8}, "Ag": {"Vzz_1e21_V_per_m2": -1.26, "asymmetry": 0.4}, "Zr": {"Vzz_1e21_V_per_m2": -4.43, "asymmetry": 0.65, "isotope": "91Zr", "quadrupole_coupling_size_MHz": 18.9, "highest_NQR_line_MHz": 5.29}, "Se1": {"Vzz_1e21_V_per_m2": 11.0, "asymmetry": 0.59}, "Se2": {"Vzz_1e21_V_per_m2": 14.9, "asymmetry": 0.29}, "S": {"Vzz_1e21_V_per_m2": -1.9, "asymmetry": 0.54, "isotope": "33S", "quadrupole_coupling_size_MHz": 3.2, "highest_NQR_line_MHz": 1.67}}}, "ground_state": {"method": "r²SCAN+rVV10", "program": "dft", "energy_above_hull_meV_per_atom": 0, "magnetic_order": "none"}, "notes_on_the_results": {"notes": ["Where the asymmetry is near 1, Vzz's sign and axis say little."]}, "run_times": {"this_property": ["r²SCAN+rVV10 single point with electric field gradients (12 atoms, 120 k-points): 10 s on 16 vCPUs (AMD EPYC)."]}}